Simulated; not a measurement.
{"formula": "SbAsO3", "space_group": "P2_1/c", "property": "point defect", "of": {"defect": "interstitial H"}, "method": {"name": "r²SCAN+rVV10 supercell at one k-point, searched from several starting structures in PBEsol, corrected for its size, and set against HSE06's band edges", "program": "VASP 6.6.1, with our DFT code for the band edges and the permittivity, and pydefect 0.10.1 for the correction", "known_error": "Hydrogen's levels were 0.07 eV from measured ones on average in eight semiconductors, though in wide gaps it came out deep where a shallow state is also seen; formation energies were 0.5 eV off for Schottky and Frenkel pairs, nearly all in halides, and a like calculation of neutral oxygen vacancies was 0.8 eV off."}, "notes": ["Charges from +1 to −1 were calculated, in a supercell of 80 atoms whose images lie 10.2 Å apart. There, at one mean-value k-point, away from Γ, VASP relaxed eleven defect structures with PBEsol, and then, with r²SCAN+rVV10, the best at each charge that the defect held. A relaxation stops, often at its first step in the second functional, once it is predicted to gain under 4 meV more in the first or 8 meV in the second, and that gain is counted. One that runs out of steps may have up to 50 meV left. The size correction (after Kumagai and Oba) uses a static permittivity of 7.3 to 11.3 by axis.", "Only its likeliest places were calculated, so a lower one may have been missed. Only the nearest neighbours are listed, so longer bonds may be left out. HSE06 often makes so wide a gap too narrow, by a few tenths of an eV or, in the widest, by over 2 eV, so levels may lie further from one edge or both than is given, and one just inside the true gap may be missed. The edges' error also passes into the formation energies of charged states, and of those with a shallow or localised carrier.", "The remaining notes are on the crystal's structure and ground state.", "The gap in r²SCAN+rVV10 is typically 20 to 30% too narrow, by our tests."], "caution": "Some of these results are doubtful; see the notes after them.", "structure": {"cell": {"a": 4.553, "b": 13, "c": 6.735, "beta": 127.26}, "sites": [["Sb", "4e", 0.1846, 0.1444, 0.1772], ["As", "4e", 0.2801, 0.094, 0.7442], ["O", "4e", 0.0162, 0.5935, 0.6658], ["O", "4e", 0.1369, 0.2102, 0.5687], ["O", "4e", 0.3452, 0.6396, 0.4526]], "relaxed_in": "r²SCAN+rVV10", "starting_structure": "a measured one from the Crystallography Open Database"}, "values": {"host_band_gap_eV": 4.5, "stable_charges": [1, -1], "transition_levels": [{"charges": "+1/-1", "above_valence_band_eV": 3.06, "below_conduction_band_eV": 1.44}], "formation_energy_with_fermi_level_at_valence_band_top_eV": {"+1": -1.16, "0": 2.04, "-1": 4.96}, "formation_energy_with_fermi_level_in_mid_gap_eV": 1.09, "growth_for_these_energies": {"favours_the_defect": "most", "chemical_potentials_from_elements_at_0_K_eV": {"H": -0.71}, "in_equilibrium_with": ["H₂ gas at 1000 K and 1 bar"]}, "capture_of_a_carrier": {"charge_before": -1, "captures": "hole", "zero_phonon_line_eV": 2.93, "relaxation_energy_eV": 1.82, "mean_phonon_energy_meV": null, "huang_rhys_factor": null, "classical_barrier_to_nonradiative_capture_eV": null, "emission_peak_if_radiative_eV": 1.11, "emission_width_at_300_K_eV": 0.75}}, "ground_state": {"method": "r²SCAN+rVV10", "program": "our DFT code", "energy_above_hull_meV_per_atom": 0, "magnetic_order": "none"}, "notes_on_the_results": {"notes": ["Aligned by the mean electrostatic potential, HSE06's valence-band top lies 0.44 eV below r²SCAN+rVV10's, and its conduction-band bottom 0.31 eV above r²SCAN+rVV10's, whose gap is 3.76 eV with the supercell's settings. These values leave out spin–orbit coupling, which narrows the ground state's gap by 0.03 eV. Unless it is said below, a deep level stays put while those edges move, so its depth changes by that edge's shift.", "The level (+1/−1) takes more than one electron at once (negative U), and there the charge 0 lies 0.13 eV higher.", "At a charge of +1, it has 1 O at 0.99 Å. At a charge of −1, it has 1 Sb at 1.73 Å, and one O atom has moved 0.7 Å away from it.", "At a charge of −1 the defect can capture a hole from the valence-band top, which frees 2.93 eV. The atoms then rearrange, by 10.9 amu^½ Å in mass-weighted distance, and give 1.82 eV to phonons, so the emission peaks at 1.11 eV. Of that relaxation, 0.17 eV is the correction for the cell's size, mostly for the ions' polarisation beyond it. The motion and its forces are only those within the cell. An atom moves by 1.5 Å or more, so that distance is too long if a like site lies nearer. By the forces that set off that motion, the phonons' mean energy is 27 meV, and so the Huang–Rhys factor is 69. That makes the band 0.52 eV wide at half its height in the cold, and 0.75 eV at 300 K. The two states' parabolas cross 0.17 eV up, which is the classical barrier to capture without light. Any error in HSE06's gap passes into these energies. This capture is at the level (0/−1), 2.93 eV above the valence-band top and 1.57 eV below the conduction-band bottom. That isn't among the levels above, since the state at a charge of 0 misses being stable by 0.13 eV where it comes nearest. In that state, with one unpaired electron and 63% of the atoms' spin on one As, it has 1 O at 0.98 Å. One pair of parabolas doesn't describe so long a move, so the phonons' energy, the Huang–Rhys factor and the barrier can't be trusted. The hole is taken from its band's edge, though by this method it first traps itself in this crystal, by 0.41 eV, which would lower the zero-phonon line by as much. In our tests in GaN, this method's emission peaks were 0.15 to 0.9 eV too low.", "H₂ is taken as no richer than at 1000 K and 1 bar, and all else is at 0 K. Steam and hydrogen's other gaseous compounds are counted only as solids at 0 K, so in a crystal that hydrogen reduces easily the true formation energy is higher. With the Fermi level less than 1.16 eV above the valence-band top its energy is below zero, so it would form until it had pushed the Fermi level back."]}, "run_times": {"this_property": ["Our DFT code, r²SCAN single point (20 atoms, 30 k-points): 13 s on 4 vCPUs (AMD EPYC).", "Our DFT code, r²SCAN single point (20 atoms, 112 k-points): 9 s on 16 vCPUs (AMD EPYC).", "Our DFT code, r²SCAN single point with band energies, 2 runs (20 atoms, 30 k-points): 9 s (bands at 48 k-points) and 10 s (bands at 83 k-points) on 16 vCPUs (AMD EPYC).", "Our DFT code, r²SCAN single point with band energies, 2 runs (20 atoms): 17 s (30 k-points, bands at 20 k-points) and 18 s (72 k-points, bands at 4 k-points) on 4 vCPUs (AMD EPYC).", "Our DFT code, HSE06 single point with band energies (20 atoms, 16 k-points, bands at 3 k-points): 73 s on 16 vCPUs (AMD EPYC).", "Our DFT code, r²SCAN DFPT Γ-point phonons, permittivity and Born charges with their ground state (20 atoms, 30 k-points, further k-points of its own for the field's response): 62 s on 16 vCPUs (AMD EPYC).", "pydefect, finite-size charge corrections, 12 runs: 2 to 3 s each on 4 vCPUs (AMD EPYC), summing to 27 s.", "Its runs, timed or not, include those on the perfect crystal, and any on an element, but not those behind its hull of competing phases."]}}